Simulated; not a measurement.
{"formula": "C10H6Br2O", "space_group": "P2_12_12_1", "property": "Bader charges", "method": {"name": "r²SCAN+rVV10, with Bader's analysis of the density", "program": "our DFT code", "known_error": "In our tests on over 100 crystals, our DFT code's and VASP's mean charges of an element differed by 0.01 e in the median, and by about 0.3 e at most, in perchlorates, where our DFT code's match a calculation with all the electrons."}, "notes": ["Sites are numbered by element in the order of the structure's list, and are given only where an element's atoms differ by 0.05 e or more.", "A Bader charge is not an oxidation state: in a salt it's usually smaller, and in an alloy it also counts how the atoms share the space.", "Our own script averages the atoms' charges, and gives any maximum of the density on a bond between two like atoms of a non-metal or metalloid to those atoms.", "The remaining notes are on the crystal's structure and ground state.", "In a crystal of molecules, the gap in r²SCAN+rVV10 was typically 35 to 45% narrower than by G₀W₀ in our tests."], "values": {"mean_charges_e": {"C": 0.04, "H": 0.16, "O": -1.2, "Br": -0.08}, "charges_of_unlike_sites_e": {"C1": 0.03, "C2": -0.03, "C3": 0.01, "C4": -0.1, "C5": -0.08, "C6": -0.02, "C7": -0.03, "C8": -0.03, "C9": 0.59, "C10": 0.05, "H1": 0.08, "H2": 0.62, "H3": 0.06, "H4": 0.09, "H5": 0.05, "H6": 0.06}, "mean_basin_volumes_Å3": {"C": 10.3, "H": 5.9, "O": 16.0, "Br": 34.2}}, "structure": {"cell": {"a": 3.984, "b": 14.329, "c": 15.769}, "sites": [["C", "4a", 0.035, 0.0496, 0.4551], ["C", "4a", 0.0332, 0.959, 0.5872], ["C", "4a", 0.0602, 0.4675, -0.0011], ["C", "4a", 0.0561, 0.5546, 0.1316], ["C", "4a", 0.1715, 0.5938, 0.6243], ["C", "4a", 0.2023, 0.8896, 0.0821], ["C", "4a", 0.2138, 0.1203, 0.4981], ["C", "4a", 0.21, 0.0289, 0.6265], ["C", "4a", 0.2448, 0.3957, 0.0402], ["C", "4a", 0.2342, 0.4853, 0.1708], ["H", "4a", 0.0369, 0.3965, 0.8784], ["H", "4a", 0.0189, 0.7209, 0.5243], ["H", "4a", 0.064, 0.8348, 0.1141], ["H", "4a", 0.2006, 0.5097, 0.7372], ["H", "4a", 0.2158, 0.9788, 0.1922], ["H", "4a", 0.2132, 0.8176, 0.9635], ["O", "4a", 0.1752, 0.6805, 0.4937], ["Br", "4a", 0.0574, 0.1911, 0.8185], ["Br", "4a", 0.0851, 0.1569, 0.3005]], "relaxed_in": "r²SCAN+rVV10", "starting_structure": "a measured one from the Crystallography Open Database"}, "ground_state": {"method": "r²SCAN+rVV10", "program": "our DFT code", "energy_above_hull_meV_per_atom": 211, "magnetic_order": "none"}, "notes_on_the_results": {"notes": ["The remaining notes are on the crystal's structure and ground state.", "Its volume ends 6% smaller than in the measured structure from which it began. The calculation leaves out thermal and zero-point expansion."]}, "run_times": {"this_property": ["Our DFT code, r²SCAN+rVV10 single point with Bader charges (76 atoms, 60 k-points): 79 s on 16 vCPUs (Intel Xeon)."]}}